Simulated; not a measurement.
{"material": "amorphous ZrO₂", "defect": "interstitial B", "method": "These results are calculated by density functional theory, in the hybrid HSE06 unless a key names another functional. The film is modelled by 6 periodic cells, with no surface, which were chosen from 12 for a low energy and a wide gap. First the learned potential PET-MAD-S 1.6 quenched them from the melt at about 70 K/ps, with springs to keep hot anions from pairing. r²SCAN then aged each by keeping whichever of over 100 local disturbances lowered it, and r²SCAN+rVV10 relaxed it to zero stress. Plain r²SCAN then relaxed its atoms once more. Each site is a random hollow of a cell. The film only relaxes about the defect, and isn't melted or annealed with it, so an impurity that was there during growth may be bonded otherwise. The search can move the defect by a bond or more, and to another place at each charge. Our plane-wave PAW DFT code relaxed each charge at fixed volume and spin, first in r²SCAN (500 eV) from distorted starts and from the neighbouring charges' structures, and then in HSE06 (450 eV) from the best of those, at Γ. Spin–orbit coupling and zero-point motion are left out. Charged cells have Kumagai and Oba's correction, and vertical levels that of Gake et al., both in our own code, with the film's dielectric constants from perturbation theory in r²SCAN, at Γ in one to three of its cells.", "known_error": "In our tests, mostly on vacancies, H and main-group guests in oxides and nitrides, a site's thermodynamic level in HSE06 moved by 0.05 eV in VASP at the same structures (root mean square), by 0.2 in a cell four times as large, and by 0.2 with 60% more starts, which moved a mean of six sites by 0.1. Most hardly moved, and a few by 1 eV or more. Those starts moved HSE06's vertical levels by 0.4 eV, and formation energies in both HSE06 and r²SCAN by 0.2, apart from two sites in Si₃N₄. Where we compared them, HSE06's gaps of such cells lay from about 1.5 eV under measured ones (SiO₂ and AlN) to about 1 over (Nb₂O₅), so whether a level near an edge is in a real film's gap isn't settled.", "check_against_measurements": "In HSE06, eleven vertical levels in amorphous oxides were 0.9 eV from measured absorption, photoemission and detrapping energies (root mean square), which misses our bar of 0.6, though an absorption also has the attraction that these leave out. The error in a change was 1.2 eV, against 2.1 for predicting none. HSE06's thermodynamic levels in two silicate glasses failed against redox potentials in melts: under 80% of pairs were in order, and changes were worse than predicting none. A melt compensates each charge and these cells don't, and the errors follow the defect's charge, by about 1 eV for each unit.", "definitions": "A level is the Fermi level at which two relaxed charges are equal in energy, whatever barrier lies between them. A vertical level keeps the atoms of its first charge, and has no attraction between electron and hole. Each method's edges are its own highest filled and lowest empty levels of the same cell with nothing added. They can be tail states, and they and the film's own traps can lie on the miscoordinated atoms that a fast quench leaves. U is the level at which a charge gains an electron less that at which it loses one. It is given only at sites where every carrier is on or beside the defect, and the spin on the B changes in both steps with no bond between anions made or broken, so its mean needn't be the difference of the mean levels. A carrier counts as spread if under about half of it lies in a sphere of 15 atoms' volume. So small a cell can't hold a shallow, hydrogen-like state. A state with no unpaired electron is spin-restricted. Each method has its own state of each charge, which is the lowest that it found, except that one with a spread carrier has to be 0.7 eV lower to count, and one with a carrier trapped elsewhere 0.5 eV. Charges that weren't tried can be lower, as the film itself can trap further carriers. A bond is any contact within 0.45 Å of the covalent radii's sum that no third atom bridges at over 80°. Formation energies have the Fermi level at the method's own valence edge, and exchange atoms with α-rhombohedral B. They leave out what the glass itself gained, where undoing the defect shows a gain. If the B held all the change, its formal valence would be the charge. An atom's spin or share is that in its Voronoi cell.", "charges_tried": ["+3", "+2", "+1"], "site": "5 of 6", "place_angstrom": [8.88, 1.82, 8.79], "the_host_cells_atoms_by_number_of_bonds_in_r2scan": {"O": {"2": 2, "3": 42, "4": 27, "5": 1}, "Zr": {"5": 1, "6": 13, "7": 16, "8": 6}}, "structure_before_relaxing_made_from_the_r2scan_host": {"lattice_angstrom": [[11.204, 0.225, 0.148], [0.222, 10.818, -0.21], [0.147, -0.21, 11.094]], "positions_angstrom": {"O1": [10.89, 10.2, 6.5], "O2": [0.36, 4.47, 8.98], "O3": [2.7, 1.7, 4.26], "O4": [1.97, 10.28, 7.81], "O5": [10.08, 2.82, 10.54], "O6": [5.48, 2.83, 4.78], "O7": [5.04, 0.45, 3.21], "O8": [6.17, 8.89, 4.09], "O9": [1.92, 9.09, 10.5], "O10": [4.14, 3.15, 9.76], "O11": [0.84, 1.11, 2.37], "O12": [7.77, 1.85, 2.73], "O13": [2.63, 1.55, 0.39], "O14": [1.19, 3.8, 0.32], "O15": [4.67, 7.08, 9.78], "O16": [3.24, 2.9, 6.46], "O17": [1.28, 7.68, 4.29], "O18": [2.52, 5.21, 7.84], "O19": [7.47, 0.06, 6.06], "O20": [2.7, 5.44, 1.47], "O21": [10.28, 1.81, 4.56], "O22": [6.87, 7.38, 0.7], "O23": [0.3, 4.13, 6.04], "O24": [10.19, 2.56, 7.76], "O25": [10.8, 9.93, 1.43], "O26": [4.38, 7.54, 1.71], "O27": [7.12, 6.85, 3.22], "O28": [11.03, 7.25, 10.78], "O29": [4.79, 0.23, 5.97], "O30": [9.69, 4.94, 4.52], "O31": [9.7, 10.87, 9.05], "O32": [9.7, 5.46, 0.85], "O33": [10.07, 2.91, 2.05], "O34": [9.14, 7.84, 1.9], "O35": [2.51, 10.11, 5.38], "O36": [2.15, 5.13, 4.26], "O37": [9.0, 8.88, 10.55], "O38": [9.23, 0.97, 0.76], "O39": [6.36, 2.26, 7.9], "O40": [8.51, 8.19, 6.68], "O41": [6.8, 10.05, 9.03], "O42": [8.43, 10.26, 3.4], "O43": [9.81, 7.74, 4.38], "O44": [4.18, 0.34, 8.48], "O45": [7.2, 5.64, 5.64], "O46": [0.42, 6.78, 6.59], "O47": [3.89, 7.79, 4.62], "O48": [4.35, 9.53, 10.66], "O49": [1.83, 1.82, 8.64], "O50": [10.95, 10.18, 3.94], "O51": [1.6, 7.66, 1.62], "O52": [2.91, 10.03, 2.82], "O53": [8.48, 4.42, 7.31], "O54": [7.82, 2.66, 5.45], "O55": [4.72, 5.53, 3.45], "O56": [4.66, 5.13, 5.95], "O57": [5.74, 7.42, 6.9], "O58": [7.32, 7.23, 9.29], "O59": [0.99, 1.46, 6.32], "O60": [2.79, 7.69, 7.61], "O61": [0.53, 0.34, 10.2], "O62": [7.14, 1.96, 10.75], "O63": [0.31, 8.46, 8.47], "O64": [6.81, 9.99, 0.74], "O65": [9.6, 6.25, 8.82], "O66": [7.54, 4.67, 2.09], "O67": [2.15, 6.25, 10.26], "O68": [5.98, 4.94, 8.21], "O69": [3.77, 3.03, 2.38], "O70": [11.19, 6.23, 2.79], "O71": [7.97, 4.44, 10.28], "O72": [5.27, 4.54, 0.44], "Zr73": [6.42, 3.89, 6.37], "Zr74": [3.07, 7.94, 0.08], "Zr75": [6.74, 1.24, 4.27], "Zr76": [5.82, 5.89, 1.76], "Zr77": [6.13, 8.51, 10.31], "Zr78": [9.62, 4.12, 9.04], "Zr79": [8.42, 3.24, 0.89], "Zr80": [3.2, 1.03, 2.34], "Zr81": [0.26, 2.06, 0.53], "Zr82": [7.96, 0.06, 10.62], "Zr83": [11.11, 0.8, 8.26], "Zr84": [11.08, 8.49, 2.81], "Zr85": [0.84, 6.49, 8.65], "Zr86": [8.92, 6.85, 10.73], "Zr87": [10.99, 9.47, 10.43], "Zr88": [6.07, 3.49, 9.68], "Zr89": [9.68, 0.8, 2.75], "Zr90": [4.27, 6.28, 7.85], "Zr91": [3.67, 3.69, 4.51], "Zr92": [6.09, 0.3, 7.6], "Zr93": [0.67, 5.75, 0.69], "Zr94": [7.34, 8.83, 2.36], "Zr95": [0.93, 0.61, 4.47], "Zr96": [1.55, 3.49, 7.53], "Zr97": [9.26, 9.5, 5.44], "Zr98": [7.84, 6.55, 7.5], "Zr99": [3.29, 3.73, 0.51], "Zr100": [2.96, 0.88, 6.88], "Zr101": [2.69, -0.08, 9.9], "Zr102": [9.7, 3.31, 5.79], "Zr103": [1.42, 8.63, 6.53], "Zr104": [9.01, 5.92, 2.86], "Zr105": [5.75, 6.85, 4.9], "Zr106": [2.85, 6.77, 3.14], "Zr107": [4.32, 9.78, 4.24], "Zr108": [0.25, 5.83, 4.84], "B109": [8.88, 1.82, 8.79]}}, "gap_in_hse06_ev": 5.26, "gap_in_r2scan_ev": 4.09, "levels": [{"charges": "+3/+2", "above_valence_edge_in_hse06_ev": 4.26, "below_conduction_edge_in_hse06_ev": 1.0, "above_valence_edge_in_r2scan_ev": 3.4, "notes_on_hse06": ["Here a carrier lies mainly on the film's atoms beyond the defect's first neighbours at charge +2, in a trap that the film has anyway or that the defect made."]}, {"charges": "+2/+1", "above_valence_edge_in_hse06_ev": 4.43, "below_conduction_edge_in_hse06_ev": 0.83, "above_valence_edge_in_r2scan_ev": 3.63, "notes_on_hse06": ["Here a carrier lies mainly on the film's atoms beyond the defect's first neighbours at charge +2 and +1, in a trap that the film has anyway or that the defect made."]}], "states_in_hse06": [{"charge": "+3", "unpaired_electrons": 0, "lowest_of_the_charges_tried_at_fermi_levels": "below 4.26 eV", "formation_energy_in_r2scan_ev": -8.83, "correction_included_in_hse06_ev": 0.87, "bonds_of_the_added_B": "O at 1.46, O at 1.48, O at 1.52, O at 1.53 Å", "unpaired_electrons_tried_in_either_method": [0], "starts": {"HSE06": 1, "r²SCAN": 14}, "largest_force_ev_per_angstrom": 0.036, "relaxed_positions_of_atoms_that_moved_over_0.15_angstrom": {"O1": [10.75, 10.05, 6.77], "O3": [2.68, 1.8, 4.14], "O9": [1.85, 8.99, 10.38], "O11": [0.72, 1.06, 2.28], "O18": [2.6, 5.3, 7.92], "O25": [10.83, 9.86, 1.58], "O31": [9.72, 10.5, 8.84], "O38": [9.37, 0.75, 0.61], "O40": [8.98, 8.57, 7.26], "O43": [9.63, 7.83, 4.53], "O45": [7.3, 5.76, 5.66], "O50": [10.94, 10.16, 4.13], "O57": [5.92, 7.48, 6.9], "O59": [0.92, 1.31, 6.27], "O60": [2.94, 7.79, 7.49], "O63": [-0.08, 8.41, 8.47], "Zr80": [3.35, 1.07, 2.29], "Zr84": [11.06, 8.44, 2.95], "Zr85": [0.71, 6.45, 8.74], "Zr87": [10.96, 9.52, 10.65], "Zr95": [1.02, 0.62, 4.33], "Zr96": [1.72, 3.6, 7.55], "Zr98": [7.94, 6.66, 7.53], "Zr103": [1.57, 8.58, 6.44], "B109": [9.82, -1.48, 8.14]}}, {"charge": "+2", "unpaired_electrons": 1, "carriers": "some trapped elsewhere in the film", "lowest_of_the_charges_tried_at_fermi_levels": "above 4.26 eV and below 4.43 eV", "formation_energy_in_r2scan_ev": -5.42, "correction_included_in_hse06_ev": 0.48, "bonds_of_the_added_B": "O at 1.45, O at 1.46, O at 1.51, O at 1.52 Å", "atoms_with_most_spin": [{"atom": "Zr98", "spin": 0.28, "from_the_added_atom_angstrom": 3.4, "bonds": "O at 2.00, O at 2.15, O at 2.18, O at 2.27, O at 2.29, O at 2.30 Å"}, {"atom": "Zr97", "spin": 0.27, "from_the_added_atom_angstrom": 2.7, "bonds": "O at 2.08, O at 2.09, O at 2.14, O at 2.18, O at 2.26, O at 2.27 Å"}], "other_minima": [{"uncorrected_energy_over_this_in_hse06_ev": 0.16, "unpaired_electrons": 1}], "unpaired_electrons_tried_in_either_method": [1], "starts": {"HSE06": 2, "r²SCAN": 27}, "largest_force_ev_per_angstrom": 0.022, "relaxed_positions_of_atoms_that_moved_over_0.15_angstrom": {"O1": [10.76, 10.06, 6.78], "O25": [10.84, 9.88, 1.6], "O31": [9.76, 10.52, 8.88], "O38": [9.35, 0.76, 0.64], "O40": [9.03, 8.61, 7.35], "O43": [9.8, 7.7, 4.56], "O50": [10.92, 10.15, 4.14], "O63": [-0.02, 8.44, 8.49], "Zr83": [11.19, 0.93, 8.29], "Zr84": [11.09, 8.45, 2.97], "Zr87": [10.98, 9.53, 10.68], "Zr98": [7.96, 6.75, 7.41], "B109": [9.88, -1.44, 8.18]}}, {"charge": "+1", "unpaired_electrons": 0, "carriers": "some trapped elsewhere in the film", "lowest_of_the_charges_tried_at_fermi_levels": "above 4.43 eV", "formation_energy_in_r2scan_ev": -1.8, "correction_included_in_hse06_ev": 0.22, "bonds_of_the_added_B": "O at 1.43, O at 1.46, O at 1.51, O at 1.52 Å", "trapped_pairs": [{"what": "a pair of electrons", "mainly_on": [{"atom": "Zr97", "share": 0.27, "from_the_added_atom_angstrom": 2.7, "bonds": "O at 2.08, O at 2.10, O at 2.12, O at 2.27, O at 2.33, O at 2.48 Å"}, {"atom": "Zr98", "share": 0.24, "from_the_added_atom_angstrom": 3.4, "bonds": "O at 2.04, O at 2.12, O at 2.17, O at 2.25, O at 2.38, O at 2.38 Å"}, {"atom": "Zr105", "share": 0.12, "from_the_added_atom_angstrom": 5.7, "bonds": "O at 2.03, O at 2.07, O at 2.13, O at 2.16, O at 2.19, O at 2.40, O at 2.48 Å"}]}], "other_minima": [{"uncorrected_energy_over_this_in_hse06_ev": 0.62, "unpaired_electrons": 0, "carriers": "on or beside the defect"}], "unpaired_electrons_tried_in_either_method": [0, 2], "starts": {"HSE06": 2, "r²SCAN": 43}, "largest_force_ev_per_angstrom": 0.032, "relaxed_positions_of_atoms_that_moved_over_0.15_angstrom": {"O1": [10.74, 10.04, 6.78], "O8": [6.14, 8.97, 3.94], "O25": [10.85, 9.9, 1.59], "O31": [9.76, 10.53, 8.89], "O38": [9.33, 0.77, 0.65], "O40": [9.03, 8.62, 7.41], "O43": [9.86, 7.65, 4.54], "O50": [10.95, 10.16, 4.1], "O63": [-0.01, 8.45, 8.49], "Zr84": [11.11, 8.46, 2.97], "Zr87": [10.98, 9.53, 10.68], "Zr97": [9.03, 9.38, 5.45], "Zr98": [7.93, 6.8, 7.33], "Zr105": [5.89, 7.03, 4.94], "B109": [9.88, -1.44, 8.18]}}]}